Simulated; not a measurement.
{"material": "amorphous SiO₂/largely crystalline HfO₂ with an oxide layer of Lu, at 3.6×10¹⁴ cations/cm²", "family": "thinner and thicker dipole layers between amorphous silica and largely crystalline hafnia", "design": {"dopant": "Lu", "codopant": null, "share": 50, "cations": 4}, "added_cations_1e14_per_cm2": {"Lu": 3.63}, "method": "Learned potentials made this structure. NEP89 quenched the two films, and PET-MAD relaxed them, and then, with every mass set to 25 u, melted the middle of the stack at 5000 K, held it at 3200 K for 4.5 ps, cooled it to 1400 K in 9 ps and then to 100 K, and relaxed it. r²SCAN at 500 eV (PAW, Γ point, dipole correction) then relaxed it for up to 12 steps, towards 0.12 eV/Å. Atoms tagged 0 stayed where the potentials put them, and those tagged 2 moved as one body. The undoped stacks' and crystalline oxides' values were calculated beforehand in the DFT code, with the same PAW files. A threshold shift is the vacuum step of a blank, which is the same stack with a layer of HfO₂, less this stack's. The blank's layer has as many cations as this one. What HSE06 adds to the blank is taken from a blank with eight. No cell was tested for whether bonds still join the silica to the hafnia.", "check_against_measurements": "At this dose the method failed its check. With La, Al and Y, mean shifts from the blank were 0.165 V off, where predicting no shift gives 0.166, though the three came out in the measured order. From the stack with no layer, which wasn't the check's zero, they were 0.05 V off. The measured values were interpolated or scaled from other doses, and the other elements and quantities are unchecked at this one. No measured shift was compared for Lu.", "limits": "There is no silicon channel, gate metal or fixed charge, and the layer was put at the interface by hand. The potentials have no explicit long-range electrostatics. PET-MAD's energies favour large dipoles more than r²SCAN's do, so it probably exaggerates differences between layers. The slab's free faces can set its gap. The melt's height is fixed by an assumed volume for each oxide, which the added thickness mostly repeats.", "note": "This is one small glass. Its step scatters from glass to glass by 0.6 to 1.2 V, depending on the layer, so only the mean of many is a prediction. A state's shares are as the DFT code divides it among the atoms, and another division would give other shares.", "zero_of_the_shifts": "The blank only adds HfO₂ to HfO₂, which should shift nothing, yet its vacuum step lies 0.21 ± 0.05 V from that of the stack with no layer, for an unknown cause. So the zero of these shifts is unsure by about that much, and those from the blank were mostly more negative than the measured ones. This layer's mean shift is negative from the blank and positive from the stack with no layer, so the calculation doesn't show which way it moves a threshold.", "threshold_shift_of_all_cells_V": {"mean": -0.047, "standard_error": 0.087, "cells": 128, "mean_from_the_stack_with_no_layer": 0.166}, "r2SCAN": {"vacuum_step_hafnia_less_silica_eV": -1.508, "slab_gap_eV": 4.279, "highest_filled_state_shares": {"Si": 0.0, "O": 0.93, "Hf": 0.03, "Lu": 0.03}, "lowest_empty_state_shares": {"Si": 0.0, "O": 0.4, "Hf": 0.6, "Lu": 0.0}, "threshold_shift_V": 0.276, "largest_force_left_eV_per_angstrom": 0.581, "dopants": {"Lu": {"effective_coordination_number": 5.08, "oxygen_bond_angstrom": 2.185, "share_of_its_oxygens_on_Si": 0.59, "share_of_its_oxygens_on_Hf": 0.53}}, "Si_O_Si_bridges": 43, "oxygens_on_one_Si": 10, "O_O_bonds": 0}, "structure_from_the_learned_potentials": {"cell_angstrom": [10.5, 10.5, 28.0], "elements": "Si Si O O Si O Si O Si Si O O O O O O Si O O Si O O Si O O O O O Si O O O O Si O O Si Si O O Si O Si Si O O Si Si O O O O O O Si O O O O O O O Si O O Si O Si Si O O Si O O O Hf Hf O Hf Hf O Hf Hf O O O O O O Hf O O O O O O O O O Hf Hf O O O Hf Hf O O O Hf O O O O Hf O Hf O O Hf Hf O Hf Hf Hf Hf O O O O O Hf O Hf O O O O O Hf O O O Hf Lu O O Lu O O Lu Lu O O", "tags": "1010111100011110001000011011000000011001111000111010100111000110000100011122122211121221221112212221211211121222212111221211212111222211212111221111111111", "positions_angstrom": [[1.273, 6.116, 13.314], [3.743, 7.962, 6.374], [9.292, 9.185, 13.81], [6.683, 7.696, 8.269], [9.964, 4.852, 11.193], [1.256, 7.867, 9.671], [5.765, 9.98, 12.587], [2.712, 5.631, 9.402], [7.82, 4.75, 7.427], [2.595, 2.684, 7.703], [5.491, 1.182, 6.54], [2.561, 9.422, 15.251], [5.87, 8.364, 12.818], [4.412, 10.375, 13.426], [5.707, 10.093, 10.926], [7.615, 5.301, 8.945], [2.109, 6.927, 8.683], [10.08, 1.79, 8.539], [6.318, 6.873, 10.658], [6.416, 6.373, 9.153], [4.412, 10.348, 8.502], [3.906, 3.559, 8.022], [4.159, 0.345, 6.966], [7.023, 0.284, 13.165], [8.191, 7.219, 12.586], [9.396, 4.462, 7.263], [2.342, 2.661, 12.175], [4.215, 1.546, 10.716], [6.806, 7.455, 6.657], [1.114, 6.364, 7.551], [6.284, 1.548, 9.036], [2.072, 2.208, 9.139], [2.573, 7.153, 5.522], [4.028, 4.717, 9.143], [5.128, 5.672, 8.49], [0.033, 3.743, 10.149], [10.131, 7.757, 9.747], [6.64, 1.864, 7.471], [7.368, 5.939, 6.401], [0.665, 5.037, 12.291], [1.142, 1.54, 12.463], [2.837, 6.257, 13.222], [9.451, 8.262, 12.477], [9.496, 8.738, 6.729], [3.752, 9.564, 6.074], [1.523, 3.654, 7.03], [2.983, 0.062, 14.157], [0.544, 2.269, 9.735], [4.245, 4.09, 10.611], [0.493, 5.216, 5.334], [8.663, 4.404, 12.022], [6.892, 3.44, 7.194], [10.441, 1.835, 13.504], [9.544, 8.254, 8.29], [1.056, 6.641, 5.959], [9.802, 6.26, 10.306], [9.63, 8.765, 10.956], [0.476, 1.264, 10.992], [3.296, 7.754, 7.938], [2.926, 1.389, 6.812], [8.011, 1.134, 7.074], [2.977, 7.336, 17.222], [3.905, 2.842, 11.64], [10.473, 7.84, 5.776], [5.292, 7.533, 6.041], [9.605, 1.288, 7.045], [10.063, 10.273, 6.664], [5.155, 0.612, 9.79], [0.107, 3.94, 6.326], [7.954, 8.522, 6.187], [10.096, 2.412, 5.937], [6.572, 7.046, 12.24], [0.968, 0.596, 17.003], [8.514, 0.309, 16.572], [1.964, 4.035, 20.849], [8.684, 0.534, 22.231], [7.214, 2.125, 16.896], [4.682, 7.54, 20.656], [3.437, 0.536, 22.241], [6.098, 2.286, 21.13], [5.931, 0.503, 17.001], [1.866, 9.134, 17.074], [2.115, 2.451, 16.487], [9.934, 4.039, 20.645], [0.569, 2.253, 19.08], [9.933, 0.537, 20.649], [4.733, 2.29, 22.607], [5.849, 9.31, 19.015], [4.683, 0.54, 20.653], [0.85, 5.786, 21.131], [1.87, 0.17, 12.983], [3.55, 2.22, 17.883], [8.721, 2.36, 18.191], [9.932, 7.538, 20.646], [1.963, 7.538, 20.851], [8.632, 5.639, 18.237], [9.981, 2.289, 22.605], [7.541, 9.287, 22.655], [7.54, 5.782, 22.66], [7.224, 9.345, 17.389], [6.098, 9.286, 21.133], [2.92, 1.451, 15.039], [0.598, 3.898, 16.976], [2.29, 2.287, 22.666], [9.69, 7.485, 18.5], [9.986, 0.583, 18.424], [7.684, 2.556, 15.053], [2.291, 9.287, 22.665], [0.627, 9.252, 18.905], [3.435, 7.537, 22.243], [7.212, 0.536, 20.839], [4.683, 4.044, 20.655], [1.963, 0.537, 20.853], [2.846, 4.214, 15.744], [0.85, 2.286, 21.134], [5.859, 2.21, 19.068], [6.982, 5.921, 16.725], [5.685, 5.887, 18.921], [9.982, 9.283, 22.605], [8.687, 7.533, 22.232], [9.901, 4.029, 18.562], [7.54, 2.284, 22.654], [4.634, 0.614, 18.562], [4.539, 7.617, 18.468], [0.849, 9.286, 21.134], [1.817, 5.629, 16.883], [7.213, 4.037, 20.84], [8.366, 7.764, 16.781], [0.265, 7.424, 13.029], [3.396, 9.542, 18.331], [7.21, 7.534, 20.847], [3.435, 4.036, 22.242], [9.982, 5.784, 22.602], [8.686, 4.034, 22.23], [0.606, 5.841, 18.905], [5.656, 5.378, 15.447], [4.732, 5.787, 22.617], [0.436, 7.591, 16.859], [2.29, 5.787, 22.662], [4.796, 4.014, 18.554], [3.167, 4.996, 18.249], [6.448, 3.939, 17.322], [4.734, 9.289, 22.611], [6.096, 5.784, 21.138], [9.658, 7.25, 15.088], [8.618, 9.348, 18.79], [0.886, 5.938, 14.926], [8.75, 0.772, 14.206], [6.045, 5.712, 12.937], [8.335, 5.612, 15.224], [7.471, 4.335, 13.715], [4.204, 4.917, 14.034], [5.878, 7.748, 17.006], [4.778, 3.185, 12.951]]}, "structure_after_r2SCAN": {"cell_angstrom": [10.5, 10.5, 28.0], "elements": "Si Si O O Si O Si O Si Si O O O O O O Si O O Si O O Si O O O O O Si O O O O Si O O Si Si O O Si O Si Si O O Si Si O O O O O O Si O O O O O O O Si O O Si O Si Si O O Si O O O Hf Hf O Hf Hf O Hf Hf O O O O O O Hf O O O O O O O O O Hf Hf O O O Hf Hf O O O Hf O O O O Hf O Hf O O Hf Hf O Hf Hf Hf Hf O O O O O Hf O Hf O O O O O Hf O O O Hf Lu O O Lu O O Lu Lu O O", "tags": "1010111100011110001000011011000000011001111000111010100111000110000100011122122211121221221112212221211211121222212111221211212111222211212111221111111111", "positions_angstrom": [[1.312, 6.041, 12.976], [3.743, 7.962, 6.374], [9.47, 9.125, 13.672], [6.683, 7.696, 8.269], [9.927, 4.88, 10.91], [1.282, 7.888, 9.67], [6.041, 9.989, 12.41], [2.713, 5.624, 9.418], [7.82, 4.75, 7.427], [2.595, 2.684, 7.703], [5.491, 1.182, 6.54], [2.636, 9.278, 14.623], [6.124, 8.409, 12.81], [4.703, 10.452, 13.203], [5.843, 10.0, 10.774], [7.615, 5.301, 8.945], [2.109, 6.927, 8.683], [10.08, 1.79, 8.539], [6.323, 6.805, 10.691], [6.416, 6.373, 9.153], [4.412, 10.348, 8.502], [3.906, 3.559, 8.022], [4.159, 0.345, 6.966], [7.351, 0.302, 12.827], [8.335, 7.171, 12.481], [9.396, 4.462, 7.263], [2.659, 2.885, 12.25], [4.316, 1.509, 10.726], [6.806, 7.455, 6.657], [1.114, 6.364, 7.551], [6.284, 1.548, 9.036], [2.072, 2.208, 9.139], [2.573, 7.153, 5.522], [4.028, 4.717, 9.143], [5.128, 5.672, 8.49], [0.058, 3.928, 9.764], [10.158, 7.82, 9.7], [6.64, 1.864, 7.471], [7.368, 5.939, 6.401], [0.628, 4.958, 12.004], [1.449, 1.766, 12.47], [2.88, 6.146, 12.922], [9.579, 8.284, 12.314], [9.496, 8.738, 6.729], [3.752, 9.564, 6.074], [1.523, 3.654, 7.03], [3.2, 0.031, 13.783], [0.539, 2.398, 9.678], [4.417, 4.104, 10.574], [0.493, 5.216, 5.334], [8.618, 4.295, 11.629], [6.892, 3.44, 7.194], [11.022, 1.939, 13.807], [9.544, 8.254, 8.29], [1.056, 6.641, 5.959], [9.733, 6.353, 10.208], [9.636, 8.889, 10.835], [0.462, 1.732, 11.159], [3.296, 7.754, 7.938], [2.926, 1.389, 6.812], [8.011, 1.134, 7.074], [2.834, 7.232, 16.398], [4.172, 2.854, 11.587], [10.473, 7.84, 5.776], [5.292, 7.533, 6.041], [9.605, 1.288, 7.045], [10.063, 10.273, 6.664], [5.204, 0.566, 9.752], [0.107, 3.94, 6.326], [7.954, 8.522, 6.187], [10.096, 2.412, 5.937], [6.67, 7.018, 12.254], [0.76, 0.385, 16.247], [8.44, 0.17, 16.064], [1.897, 3.893, 20.121], [8.616, 0.392, 21.503], [7.126, 1.919, 16.422], [4.615, 7.398, 19.928], [3.37, 0.394, 21.512], [6.03, 2.143, 20.402], [5.789, 0.332, 16.33], [1.757, 8.984, 16.364], [1.797, 2.277, 15.892], [9.867, 3.896, 19.917], [0.534, 2.09, 18.305], [9.866, 0.395, 19.921], [4.666, 2.147, 21.879], [5.705, 9.132, 18.318], [4.615, 0.398, 19.925], [0.783, 5.644, 20.403], [2.179, 0.313, 12.535], [3.343, 2.196, 17.333], [8.596, 2.101, 17.759], [9.864, 7.395, 19.918], [1.896, 7.396, 20.122], [8.504, 5.577, 17.706], [9.914, 2.146, 21.877], [7.474, 9.145, 21.926], [7.473, 5.64, 21.932], [7.028, 9.17, 16.762], [6.03, 9.144, 20.405], [3.116, 1.315, 14.777], [0.353, 3.804, 16.354], [2.223, 2.144, 21.938], [9.559, 7.406, 17.869], [9.875, 0.394, 17.777], [7.814, 2.394, 14.628], [2.224, 9.145, 21.937], [0.534, 9.119, 18.233], [3.368, 7.394, 21.514], [7.145, 0.394, 20.111], [4.616, 3.901, 19.927], [1.895, 0.394, 20.124], [2.701, 4.065, 15.398], [0.783, 2.144, 20.406], [5.752, 2.082, 18.284], [6.892, 5.785, 16.315], [5.74, 5.767, 18.277], [9.915, 9.14, 21.877], [8.619, 7.39, 21.504], [9.641, 3.86, 17.892], [7.472, 2.142, 21.926], [4.432, 0.528, 17.844], [4.349, 7.359, 17.746], [0.782, 9.143, 20.406], [1.683, 5.521, 16.488], [7.146, 3.894, 20.112], [8.202, 7.576, 16.186], [0.403, 7.397, 12.658], [3.27, 9.378, 17.627], [7.142, 7.392, 20.119], [3.368, 3.894, 21.513], [9.914, 5.641, 21.874], [8.618, 3.891, 21.502], [0.479, 5.675, 18.235], [4.998, 5.082, 15.822], [4.665, 5.645, 21.889], [0.294, 7.47, 16.261], [2.222, 5.645, 21.933], [4.679, 3.97, 17.645], [3.178, 5.302, 17.929], [6.708, 3.788, 16.797], [4.667, 9.146, 21.883], [6.028, 5.642, 20.41], [9.464, 6.846, 14.603], [8.472, 9.183, 18.155], [0.82, 5.758, 14.51], [9.064, 0.72, 14.014], [6.088, 5.774, 13.081], [8.073, 5.279, 14.766], [7.335, 3.944, 13.192], [4.143, 4.838, 13.902], [5.72, 7.604, 16.317], [5.187, 3.186, 12.82]]}, "run_times": ["melt and quench of 2 cells with the learned potential PET-MAD, 64 runs (154 atoms): 1,735 to 4,875 s each on 4 vCPUs (AMD EPYC, Intel Xeon).", "r²SCAN relaxation, 128 runs (154 atoms): 93 to 988 s each on 16 vCPUs (AMD EPYC, Intel Xeon).", "HSE06 single point, 4 runs (154 atoms): 385 to 633 s each on 16 vCPUs (AMD EPYC, Intel Xeon)."]}